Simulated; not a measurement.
{"material": "amorphous B₀.₅Sc₀.₅O₁.₂₉N₀.₁₄ on 4H-SiC", "family": "amorphous insulators on GaN and silicon carbide", "design": {"channel": "4H-SiC", "host": "Sc", "guest": "B", "share": 0.5, "nitrogen": 0.1}, "what": "one periodic stack of amorphous B₀.₅Sc₀.₅O₁.₂₉N₀.₁₄ and 4H-SiC(0001), with two interfaces", "formula": "Sc23B23C120H24N8O69Si120", "method": "Quenched from the melt with the learned potential PET-MAD, and partly relaxed in r²SCAN with the channel's inner planes held. The barriers use this stack's line-up, HSE06 edges for the channel, and dielectric-dependent PBE0 edges for the vibrating glass. The channel is two mirrored halves, whose backs are capped with hydrogen and face each other across a gap.", "check_against_measurements": {"summary": "Barriers for holes were compared with 18 photoemission values from three groups, mostly of simple oxides on GaN. A change of insulator within one group's values was 0.63 eV off, against 1.03 eV for predicting no change, but among the metal oxides alone it was hardly better than predicting no change. Barriers for electrons failed the same check (1.6 eV off, no better than no change), and oxynitrides, the interface's own dipole and the other properties are unchecked.", "properties": {"barrier for holes": {"bar": "missed, with an error in a change of 0.63 eV, where 0.5 was allowed and predicting no change gives 1.03", "least_change_taken_as_resolved": "0.65 eV"}}, "failed": {"barrier for electrons": "an error in a change of 1.63 eV, against a bar of 0.50 and 1.60 for predicting no change"}}, "known_limit": "Against 12 measured cases on GaN and SiC, ten of this method's conduction edges were within about 0.8 eV, as often high as low. MgO's was about 3 eV too low, and that of an oxide of Al and Ti 1.5 eV too high. So a change in the barrier for electrons between insulators was no better than predicting none.", "caveats": ["By our own rule, a cell is partly crystallised if its cations' strongest Bragg peak is over half a perfect crystal's. Glassy ones have 0.15 to 0.4 of it, and some lie between.", "The hybrid's gaps of these glasses can miss those of real films by about 2 eV either way. Silica's is 9.9 eV against a measured 8.9 (Afanas'ev and Stesmans, 2000), and MgO's barriers on GaN are 2.3 eV for holes and 0.1 for electrons, against a measured 1.2 and 2.8 (Supardan and colleagues, 2019)."], "quench_ps": 14.1, "partly_crystallised": false, "strongest_bragg_peak_of_the_cations": 0.18, "barriers_ev": {"electrons": 1.841, "holes": 1.618}, "r2scan_gap_at_one_k_point_ev": 2.279, "largest_force_left_ev_angstrom": 0.138, "structure_from_learned_potential": {"lattice_angstrom": [[9.228, 5.328, 0.0], [-9.228, 5.328, 0.0], [0.0, 0.0, 44.245]], "sites_fractional": [["Si", 0.0017, 0.4969, 0.6189], ["Si", 0.1718, 0.8367, 0.6197], ["Si", 0.9984, 0.9949, 0.6197], ["Si", 0.1614, 0.3326, 0.6177], ["Si", 0.3324, 0.6689, 0.6178], ["Si", 0.3333, 0.168, 0.618], ["Si", 0.4925, 0.4975, 0.6194], ["Si", 0.6634, 0.833, 0.6205], ["Si", 0.5039, 0.0007, 0.6198], ["Si", 0.6667, 0.3378, 0.6198], ["Si", 0.838, 0.673, 0.6198], ["Si", 0.8371, 0.1711, 0.6184], ["C", 0.1646, 0.6671, 0.6052], ["C", 0.3371, 0.0022, 0.6053], ["C", 0.1639, 0.1655, 0.6055], ["C", 0.3291, 0.4995, 0.6044], ["C", 0.5004, 0.8344, 0.6045], ["C", 0.4997, 0.335, 0.605], ["C", 0.6652, 0.6658, 0.6067], ["C", 0.8326, 0.9997, 0.6063], ["C", 0.6687, 0.1699, 0.606], ["C", 0.8357, 0.5031, 0.6064], ["C", 0.004, 0.8347, 0.6045], ["C", 0.999, 0.3334, 0.6032], ["Si", 0.1659, 0.6668, 0.5624], ["Si", 0.334, 0.0001, 0.5625], ["Si", 0.1657, 0.1661, 0.5624], ["Si", 0.3326, 0.4999, 0.5621], ["Si", 0.5003, 0.8337, 0.5623], ["Si", 0.5002, 0.3338, 0.5624], ["Si", 0.6663, 0.6665, 0.5631], ["Si", 0.833, 0.9997, 0.5629], ["Si", 0.6668, 0.1672, 0.5627], ["Si", 0.8339, 0.5008, 0.5629], ["Si", 0.0009, 0.8335, 0.5623], ["Si", 0.9998, 0.3334, 0.5614], ["C", 0.1667, 0.5, 0.5484], ["C", 0.3333, 0.8333, 0.5484], ["C", 0.1667, 1.0, 0.5484], ["C", 0.3333, 0.3333, 0.5484], ["C", 0.5, 0.6667, 0.5484], ["C", 0.5, 0.1667, 0.5484], ["C", 0.6667, 0.5, 0.5484], ["C", 0.8333, 0.8333, 0.5484], ["C", 0.6667, 1.0, 0.5484], ["C", 0.8333, 0.3333, 0.5484], ["C", 0.0, 0.6667, 0.5484], ["C", 0.0, 0.1667, 0.5484], ["Si", 0.1667, 0.5, 0.5056], ["Si", 0.3333, 0.8333, 0.5056], ["Si", 0.1667, 1.0, 0.5056], ["Si", 0.3333, 0.3333, 0.5056], ["Si", 0.5, 0.6667, 0.5056], ["Si", 0.5, 0.1667, 0.5056], ["Si", 0.6667, 0.5, 0.5056], ["Si", 0.8333, 0.8333, 0.5056], ["Si", 0.6667, 1.0, 0.5056], ["Si", 0.8333, 0.3333, 0.5056], ["Si", 0.0, 0.6667, 0.5056], ["Si", 0.0, 0.1667, 0.5056], ["C", 0.1667, 0.6667, 0.4913], ["C", 0.3333, 0.0, 0.4913], ["C", 0.1667, 0.1667, 0.4913], ["C", 0.3333, 0.5, 0.4913], ["C", 0.5, 0.8333, 0.4913], ["C", 0.5, 0.3333, 0.4913], ["C", 0.6667, 0.6667, 0.4913], ["C", 0.8333, 0.0, 0.4913], ["C", 0.6667, 0.1667, 0.4913], ["C", 0.8333, 0.5, 0.4913], ["C", 0.0, 0.8333, 0.4913], ["C", 0.0, 0.3333, 0.4913], ["Si", 0.1667, 0.6667, 0.4486], ["Si", 0.3333, 0.0, 0.4486], ["Si", 0.1667, 0.1667, 0.4486], ["Si", 0.3333, 0.5, 0.4486], ["Si", 0.5, 0.8333, 0.4486], ["Si", 0.5, 0.3333, 0.4486], ["Si", 0.6667, 0.6667, 0.4486], ["Si", 0.8333, 0.0, 0.4486], ["Si", 0.6667, 0.1667, 0.4486], ["Si", 0.8333, 0.5, 0.4486], ["Si", 0.0, 0.8333, 0.4486], ["Si", 0.0, 0.3333, 0.4486], ["C", 1.0, 0.5, 0.4345], ["C", 0.1667, 0.8333, 0.4345], ["C", 0.0, 0.0, 0.4345], ["C", 0.1667, 0.3333, 0.4345], ["C", 0.3333, 0.6667, 0.4345], ["C", 0.3333, 0.1667, 0.4345], ["C", 0.5, 0.5, 0.4345], ["C", 0.6667, 0.8333, 0.4345], ["C", 0.5, 1.0, 0.4345], ["C", 0.6667, 0.3333, 0.4345], ["C", 0.8333, 0.6667, 0.4345], ["C", 0.8333, 0.1667, 0.4345], ["Si", 1.0, 0.5, 0.3917], ["Si", 0.1667, 0.8333, 0.3917], ["Si", 0.0, 0.0, 0.3917], ["Si", 0.1667, 0.3333, 0.3917], ["Si", 0.3333, 0.6667, 0.3917], ["Si", 0.3333, 0.1667, 0.3917], ["Si", 0.5, 0.5, 0.3917], ["Si", 0.6667, 0.8333, 0.3917], ["Si", 0.5, 1.0, 0.3917], ["Si", 0.6667, 0.3333, 0.3917], ["Si", 0.8333, 0.6667, 0.3917], ["Si", 0.8333, 0.1667, 0.3917], ["C", 0.1667, 0.6667, 0.3775], ["C", 0.3333, 0.0, 0.3775], ["C", 0.1667, 0.1667, 0.3775], ["C", 0.3333, 0.5, 0.3775], ["C", 0.5, 0.8333, 0.3775], ["C", 0.5, 0.3333, 0.3775], ["C", 0.6667, 0.6667, 0.3775], ["C", 0.8333, 0.0, 0.3775], ["C", 0.6667, 0.1667, 0.3775], ["C", 0.8333, 0.5, 0.3775], ["C", 0.0, 0.8333, 0.3775], ["C", 0.0, 0.3333, 0.3775], ["H", 0.1667, 0.6667, 0.3533], ["H", 0.3333, 0.0, 0.3533], ["H", 0.1667, 0.1667, 0.3533], ["H", 0.3333, 0.5, 0.3533], ["H", 0.5, 0.8333, 0.3533], ["H", 0.5, 0.3333, 0.3533], ["H", 0.6667, 0.6667, 0.3533], ["H", 0.8333, 0.0, 0.3533], ["H", 0.6667, 0.1667, 0.3533], ["H", 0.8333, 0.5, 0.3533], ["H", 0.0, 0.8333, 0.3533], ["H", 0.0, 0.3333, 0.3533], ["Si", 0.9997, 0.5016, 0.0075], ["Si", 0.1671, 0.8403, 0.998], ["Si", 0.9973, 0.0028, 0.9982], ["Si", 0.1707, 0.3395, 0.0003], ["Si", 0.3342, 0.6636, 0.9999], ["Si", 0.3353, 0.1715, 0.9977], ["Si", 0.5067, 0.5056, 0.0014], ["Si", 0.6658, 0.8316, 0.0013], ["Si", 0.4971, 0.001, 0.999], ["Si", 0.664, 0.3322, 0.9995], ["Si", 0.8301, 0.6739, 0.9991], ["Si", 0.8305, 0.1662, 0.0003], ["C", 0.1679, 0.6698, 0.013], ["C", 0.3329, 0.0036, 0.0136], ["C", 0.1667, 0.1695, 0.0126], ["C", 0.3372, 0.5018, 0.0151], ["C", 0.4977, 0.8336, 0.0132], ["C", 0.5009, 0.3358, 0.014], ["C", 0.6678, 0.669, 0.0164], ["C", 0.8313, 0.0007, 0.0145], ["C", 0.6644, 0.1673, 0.0143], ["C", 0.8321, 0.5032, 0.0125], ["C", 0.9995, 0.8356, 0.0131], ["C", 0.0002, 0.3344, 0.0144], ["Si", 0.1677, 0.6681, 0.0572], ["Si", 0.3332, 0.0013, 0.0563], ["Si", 0.1671, 0.1668, 0.056], ["Si", 0.3347, 0.5003, 0.0573], ["Si", 0.4997, 0.8335, 0.0566], ["Si", 0.4995, 0.3329, 0.0567], ["Si", 0.6671, 0.6674, 0.0578], ["Si", 0.8329, 0.9997, 0.0568], ["Si", 0.6653, 0.1661, 0.0568], ["Si", 0.8323, 0.5007, 0.0572], ["Si", 0.9999, 0.8344, 0.0561], ["Si", 0.0, 0.3327, 0.0577], ["C", 0.1667, 0.5, 0.071], ["C", 0.3333, 0.8333, 0.071], ["C", 0.1667, 1.0, 0.071], ["C", 0.3333, 0.3333, 0.071], ["C", 0.5, 0.6667, 0.071], ["C", 0.5, 0.1667, 0.071], ["C", 0.6667, 0.5, 0.071], ["C", 0.8333, 0.8333, 0.071], ["C", 0.6667, 1.0, 0.071], ["C", 0.8333, 0.3333, 0.071], ["C", 0.0, 0.6667, 0.071], ["C", 0.0, 0.1667, 0.071], ["Si", 0.1667, 0.5, 0.1138], ["Si", 0.3333, 0.8333, 0.1138], ["Si", 0.1667, 1.0, 0.1138], ["Si", 0.3333, 0.3333, 0.1138], ["Si", 0.5, 0.6667, 0.1138], ["Si", 0.5, 0.1667, 0.1138], ["Si", 0.6667, 0.5, 0.1138], ["Si", 0.8333, 0.8333, 0.1138], ["Si", 0.6667, 1.0, 0.1138], ["Si", 0.8333, 0.3333, 0.1138], ["Si", 0.0, 0.6667, 0.1138], ["Si", 0.0, 0.1667, 0.1138], ["C", 0.1667, 0.6667, 0.1281], ["C", 0.3333, 0.0, 0.1281], ["C", 0.1667, 0.1667, 0.1281], ["C", 0.3333, 0.5, 0.1281], ["C", 0.5, 0.8333, 0.1281], ["C", 0.5, 0.3333, 0.1281], ["C", 0.6667, 0.6667, 0.1281], ["C", 0.8333, 0.0, 0.1281], ["C", 0.6667, 0.1667, 0.1281], ["C", 0.8333, 0.5, 0.1281], ["C", 0.0, 0.8333, 0.1281], ["C", 0.0, 0.3333, 0.1281], ["Si", 0.1667, 0.6667, 0.1707], ["Si", 0.3333, 0.0, 0.1707], ["Si", 0.1667, 0.1667, 0.1707], ["Si", 0.3333, 0.5, 0.1707], ["Si", 0.5, 0.8333, 0.1707], ["Si", 0.5, 0.3333, 0.1707], ["Si", 0.6667, 0.6667, 0.1707], ["Si", 0.8333, 0.0, 0.1707], ["Si", 0.6667, 0.1667, 0.1707], ["Si", 0.8333, 0.5, 0.1707], ["Si", 0.0, 0.8333, 0.1707], ["Si", 0.0, 0.3333, 0.1707], ["C", 1.0, 0.5, 0.1848], ["C", 0.1667, 0.8333, 0.1848], ["C", 0.0, 0.0, 0.1848], ["C", 0.1667, 0.3333, 0.1848], ["C", 0.3333, 0.6667, 0.1848], ["C", 0.3333, 0.1667, 0.1848], ["C", 0.5, 0.5, 0.1848], ["C", 0.6667, 0.8333, 0.1848], ["C", 0.5, 1.0, 0.1848], ["C", 0.6667, 0.3333, 0.1848], ["C", 0.8333, 0.6667, 0.1848], ["C", 0.8333, 0.1667, 0.1848], ["Si", 1.0, 0.5, 0.2276], ["Si", 0.1667, 0.8333, 0.2276], ["Si", 0.0, 0.0, 0.2276], ["Si", 0.1667, 0.3333, 0.2276], ["Si", 0.3333, 0.6667, 0.2276], ["Si", 0.3333, 0.1667, 0.2276], ["Si", 0.5, 0.5, 0.2276], ["Si", 0.6667, 0.8333, 0.2276], ["Si", 0.5, 1.0, 0.2276], ["Si", 0.6667, 0.3333, 0.2276], ["Si", 0.8333, 0.6667, 0.2276], ["Si", 0.8333, 0.1667, 0.2276], ["C", 0.1667, 0.6667, 0.2419], ["C", 0.3333, 0.0, 0.2419], ["C", 0.1667, 0.1667, 0.2419], ["C", 0.3333, 0.5, 0.2419], ["C", 0.5, 0.8333, 0.2419], ["C", 0.5, 0.3333, 0.2419], ["C", 0.6667, 0.6667, 0.2419], ["C", 0.8333, 0.0, 0.2419], ["C", 0.6667, 0.1667, 0.2419], ["C", 0.8333, 0.5, 0.2419], ["C", 0.0, 0.8333, 0.2419], ["C", 0.0, 0.3333, 0.2419], ["H", 0.1667, 0.6667, 0.2661], ["H", 0.3333, 0.0, 0.2661], ["H", 0.1667, 0.1667, 0.2661], ["H", 0.3333, 0.5, 0.2661], ["H", 0.5, 0.8333, 0.2661], ["H", 0.5, 0.3333, 0.2661], ["H", 0.6667, 0.6667, 0.2661], ["H", 0.8333, 0.0, 0.2661], ["H", 0.6667, 0.1667, 0.2661], ["H", 0.8333, 0.5, 0.2661], ["H", 0.0, 0.8333, 0.2661], ["H", 0.0, 0.3333, 0.2661], ["Sc", 0.4574, 0.6486, 0.6842], ["N", 0.102, 0.0504, 0.8062], ["O", 0.8077, 0.2708, 0.9012], ["O", 0.2018, 0.0511, 0.7568], ["Sc", 0.1727, 0.6777, 0.6859], ["O", 0.8445, 0.9994, 0.7125], ["O", 0.5611, 0.8238, 0.7128], ["O", 0.8291, 0.1731, 0.9644], ["O", 0.3236, 0.8081, 0.9071], ["O", 0.9792, 0.9543, 0.8981], ["Sc", 0.3206, 0.9698, 0.9309], ["B", 0.9604, 0.0365, 0.7285], ["N", 0.512, 0.9463, 0.8088], ["N", 0.307, 0.4992, 0.9184], ["Sc", 0.3893, 0.6999, 0.819], ["O", 0.4743, 0.0148, 0.7562], ["B", 0.2092, 0.1128, 0.7297], ["O", 0.1333, 0.3221, 0.6555], ["B", 0.9992, 0.3279, 0.6673], ["O", 0.4972, 0.0028, 0.9618], ["O", 0.5157, 0.0038, 0.6569], ["O", 0.1341, 0.1787, 0.8772], ["O", 0.4354, 0.3764, 0.8765], ["B", 0.2428, 0.1314, 0.8157], ["O", 0.7633, 0.1897, 0.7187], ["B", 0.6637, 0.6688, 0.9517], ["O", 0.6703, 0.3615, 0.6561], ["O", 0.9909, 0.9674, 0.6566], ["N", 0.3723, 0.2179, 0.8254], ["O", 0.6617, 0.3309, 0.9624], ["B", 0.9067, 0.2885, 0.7215], ["O", 0.1011, 0.138, 0.7188], ["B", 0.5298, 0.0534, 0.786], ["O", 0.9695, 0.8305, 0.7014], ["Sc", 0.4309, 0.181, 0.8699], ["Sc", 0.87, 0.6446, 0.7262], ["O", 0.1804, 0.3719, 0.9641], ["O", 0.3106, 0.7527, 0.7619], ["O", 0.6982, 0.4767, 0.806], ["B", 0.7004, 0.3401, 0.8143], ["O", 0.5616, 0.2019, 0.6974], ["O", 0.4571, 0.4842, 0.6558], ["O", 0.8455, 0.3552, 0.819], ["B", 0.109, 0.4507, 0.8391], ["O", 0.9864, 0.6442, 0.8758], ["O", 0.33, 0.6745, 0.6544], ["Sc", 0.1834, 0.6903, 0.8722], ["O", 0.5077, 0.1767, 0.9135], ["O", 0.0784, 0.4536, 0.869], ["O", 0.8627, 0.1966, 0.6559], ["B", 0.3667, 0.8745, 0.7448], ["O", 0.1769, 0.8484, 0.962], ["B", 0.9419, 0.8361, 0.6722], ["O", 0.7293, 0.0262, 0.9118], ["O", 0.615, 0.702, 0.8225], ["Sc", 0.5157, 0.3485, 0.9332], ["O", 0.9818, 0.0014, 0.9623], ["Sc", 0.9821, 0.0915, 0.8429], ["Sc", 0.4474, 0.7109, 0.9081], ["B", 0.5815, 0.5177, 0.7138], ["O", 0.0141, 0.4706, 0.656], ["O", 0.7913, 0.4741, 0.7588], ["O", 0.3296, 0.1718, 0.6551], ["O", 0.6928, 0.6336, 0.8654], ["Sc", 0.5196, 0.4515, 0.8344], ["O", 0.2716, 0.5853, 0.7077], ["B", 0.7758, 0.554, 0.7807], ["O", 0.3228, 0.1615, 0.7116], ["O", 0.5354, 0.527, 0.9638], ["O", 0.9575, 0.9917, 0.7592], ["O", 0.3249, 0.6362, 0.9631], ["B", 0.6207, 0.7724, 0.7335], ["O", 0.4355, 0.4607, 0.7113], ["B", 0.7199, 0.7421, 0.8447], ["Sc", 0.7836, 0.8593, 0.7926], ["Sc", 0.6953, 0.0086, 0.6876], ["O", 0.6457, 0.3217, 0.846], ["O", 0.8612, 0.7034, 0.6565], ["O", 0.1916, 0.8449, 0.6568], ["Sc", 0.3684, 0.0304, 0.6831], ["O", 0.6513, 0.8341, 0.6574], ["B", 0.1171, 0.0544, 0.8918], ["O", 0.1764, 0.3942, 0.7744], ["B", 0.432, 0.9452, 0.836], ["O", 0.3524, 0.1861, 0.961], ["O", 0.8432, 0.8679, 0.84], ["B", 0.795, 0.1419, 0.8922], ["N", 0.6242, 0.2083, 0.7905], ["O", 0.831, 0.6978, 0.7751], ["O", 0.798, 0.6755, 0.9628], ["B", 0.6314, 0.3388, 0.6859], ["N", 0.1126, 0.3249, 0.8266], ["Sc", 0.8397, 0.4497, 0.8753], ["O", 0.7015, 0.4893, 0.9049], ["O", 0.0411, 0.6176, 0.7211], ["B", 0.0877, 0.0293, 0.7749], ["B", 0.6906, 0.6086, 0.8975], ["O", 0.6349, 0.8065, 0.7624], ["O", 0.6603, 0.8015, 0.9644], ["B", 0.226, 0.3985, 0.803], ["Sc", 0.2576, 0.4048, 0.8788], ["O", 0.8399, 0.081, 0.8051], ["Sc", 0.6484, 0.2667, 0.7425], ["N", 0.6613, 0.6939, 0.9181], ["N", 0.6699, 0.4556, 0.7074], ["O", 0.831, 0.1251, 0.8636], ["Sc", 0.8384, 0.9234, 0.9294], ["O", 0.9532, 0.3539, 0.7488], ["O", 0.5089, 0.0426, 0.8583], ["O", 0.0061, 0.3294, 0.6988], ["O", 0.3684, 0.486, 0.8106], ["O", 0.237, 0.039, 0.8948], ["Sc", 0.6742, 0.1656, 0.9384], ["Sc", 0.2921, 0.3019, 0.6834], ["Sc", 0.6942, 0.1232, 0.831], ["O", 0.1644, 0.5739, 0.8219], ["O", 0.2976, 0.8336, 0.839], ["O", 0.3223, 0.8761, 0.7149], ["Sc", 0.1661, 0.5515, 0.7455], ["B", 0.2686, 0.4989, 0.9483], ["O", 0.3832, 0.6443, 0.8645], ["Sc", 0.9537, 0.2872, 0.7911], ["O", 0.6587, 0.6678, 0.7217]]}, "structure_after_r2scan": {"lattice_angstrom": [[9.228, 5.328, 0.0], [-9.228, 5.328, 0.0], [0.0, 0.0, 44.245]], "sites_fractional": [["Si", 0.002, 0.4953, 0.619], ["Si", 0.1717, 0.8348, 0.6198], ["Si", 0.9983, 0.9926, 0.62], ["Si", 0.1622, 0.3313, 0.6178], ["Si", 0.3334, 0.668, 0.618], ["Si", 0.3336, 0.1667, 0.6182], ["Si", 0.4933, 0.4961, 0.6195], ["Si", 0.6638, 0.8318, 0.6206], ["Si", 0.5046, 0.9994, 0.6198], ["Si", 0.6669, 0.3362, 0.6199], ["Si", 0.8379, 0.6707, 0.6198], ["Si", 0.8373, 0.1698, 0.6186], ["C", 0.1653, 0.6657, 0.6053], ["C", 0.3371, 0.001, 0.6054], ["C", 0.1642, 0.1639, 0.6057], ["C", 0.3298, 0.4986, 0.6045], ["C", 0.501, 0.8333, 0.6045], ["C", 0.5001, 0.3337, 0.605], ["C", 0.6657, 0.6647, 0.6068], ["C", 0.8332, 0.9988, 0.6064], ["C", 0.6691, 0.169, 0.6059], ["C", 0.8359, 0.5013, 0.6065], ["C", 0.0039, 0.8329, 0.6045], ["C", 0.9996, 0.3321, 0.6032], ["Si", 0.1658, 0.6664, 0.5625], ["Si", 0.3341, 0.9999, 0.5626], ["Si", 0.1657, 0.1657, 0.5626], ["Si", 0.3325, 0.4997, 0.5622], ["Si", 0.5004, 0.8335, 0.5624], ["Si", 0.5002, 0.3335, 0.5625], ["Si", 0.6662, 0.6662, 0.5632], ["Si", 0.8331, 0.9995, 0.563], ["Si", 0.6669, 0.167, 0.5628], ["Si", 0.8341, 0.5006, 0.563], ["Si", 0.001, 0.8333, 0.5624], ["Si", 0.9999, 0.3332, 0.5616], ["C", 0.1667, 0.5, 0.5484], ["C", 0.3333, 0.8333, 0.5484], ["C", 0.1667, 1.0, 0.5484], ["C", 0.3333, 0.3333, 0.5484], ["C", 0.5, 0.6667, 0.5484], ["C", 0.5, 0.1667, 0.5484], ["C", 0.6667, 0.5, 0.5484], ["C", 0.8333, 0.8333, 0.5484], ["C", 0.6667, 1.0, 0.5484], ["C", 0.8333, 0.3333, 0.5484], ["C", 0.0, 0.6667, 0.5484], ["C", 0.0, 0.1667, 0.5484], ["Si", 0.1667, 0.5, 0.5056], ["Si", 0.3333, 0.8333, 0.5056], ["Si", 0.1667, 1.0, 0.5056], ["Si", 0.3333, 0.3333, 0.5056], ["Si", 0.5, 0.6667, 0.5056], ["Si", 0.5, 0.1667, 0.5056], ["Si", 0.6667, 0.5, 0.5056], ["Si", 0.8333, 0.8333, 0.5056], ["Si", 0.6667, 1.0, 0.5056], ["Si", 0.8333, 0.3333, 0.5056], ["Si", 0.0, 0.6667, 0.5056], ["Si", 0.0, 0.1667, 0.5056], ["C", 0.1667, 0.6667, 0.4913], ["C", 0.3333, 0.0, 0.4913], ["C", 0.1667, 0.1667, 0.4913], ["C", 0.3333, 0.5, 0.4913], ["C", 0.5, 0.8333, 0.4913], ["C", 0.5, 0.3333, 0.4913], ["C", 0.6667, 0.6667, 0.4913], ["C", 0.8333, 0.0, 0.4913], ["C", 0.6667, 0.1667, 0.4913], ["C", 0.8333, 0.5, 0.4913], ["C", 0.0, 0.8333, 0.4913], ["C", 0.0, 0.3333, 0.4913], ["Si", 0.1667, 0.6667, 0.4486], ["Si", 0.3333, 0.0, 0.4486], ["Si", 0.1667, 0.1667, 0.4486], ["Si", 0.3333, 0.5, 0.4486], ["Si", 0.5, 0.8333, 0.4486], ["Si", 0.5, 0.3333, 0.4486], ["Si", 0.6667, 0.6667, 0.4486], ["Si", 0.8333, 0.0, 0.4486], ["Si", 0.6667, 0.1667, 0.4486], ["Si", 0.8333, 0.5, 0.4486], ["Si", 0.0, 0.8333, 0.4486], ["Si", 0.0, 0.3333, 0.4486], ["C", 1.0, 0.5, 0.4345], ["C", 0.1667, 0.8333, 0.4345], ["C", 0.0, 0.0, 0.4345], ["C", 0.1667, 0.3333, 0.4345], ["C", 0.3333, 0.6667, 0.4345], ["C", 0.3333, 0.1667, 0.4345], ["C", 0.5, 0.5, 0.4345], ["C", 0.6667, 0.8333, 0.4345], ["C", 0.5, 1.0, 0.4345], ["C", 0.6667, 0.3333, 0.4345], ["C", 0.8333, 0.6667, 0.4345], ["C", 0.8333, 0.1667, 0.4345], ["Si", 1.0, 0.5, 0.3917], ["Si", 0.1667, 0.8333, 0.3917], ["Si", 0.0, 0.0, 0.3917], ["Si", 0.1667, 0.3333, 0.3917], ["Si", 0.3333, 0.6667, 0.3917], ["Si", 0.3333, 0.1667, 0.3917], ["Si", 0.5, 0.5, 0.3917], ["Si", 0.6667, 0.8333, 0.3917], ["Si", 0.5, 1.0, 0.3917], ["Si", 0.6667, 0.3333, 0.3917], ["Si", 0.8333, 0.6667, 0.3917], ["Si", 0.8333, 0.1667, 0.3917], ["C", 0.1667, 0.6667, 0.3775], ["C", 0.3333, 0.0, 0.3775], ["C", 0.1667, 0.1667, 0.3775], ["C", 0.3333, 0.5, 0.3775], ["C", 0.5, 0.8333, 0.3775], ["C", 0.5, 0.3333, 0.3775], ["C", 0.6667, 0.6667, 0.3775], ["C", 0.8333, 0.0, 0.3775], ["C", 0.6667, 0.1667, 0.3775], ["C", 0.8333, 0.5, 0.3775], ["C", 0.0, 0.8333, 0.3775], ["C", 0.0, 0.3333, 0.3775], ["H", 0.1667, 0.6667, 0.3533], ["H", 0.3333, 0.0, 0.3533], ["H", 0.1667, 0.1667, 0.3533], ["H", 0.3333, 0.5, 0.3533], ["H", 0.5, 0.8333, 0.3533], ["H", 0.5, 0.3333, 0.3533], ["H", 0.6667, 0.6667, 0.3533], ["H", 0.8333, 0.0, 0.3533], ["H", 0.6667, 0.1667, 0.3533], ["H", 0.8333, 0.5, 0.3533], ["H", 0.0, 0.8333, 0.3533], ["H", 0.0, 0.3333, 0.3533], ["Si", 0.999, 0.4996, 0.0072], ["Si", 0.1662, 0.8372, 0.9984], ["Si", 0.9967, 0.0009, 0.9983], ["Si", 0.1683, 0.3365, 0.0008], ["Si", 0.333, 0.6605, 0.9997], ["Si", 0.3341, 0.1702, 0.9976], ["Si", 0.5064, 0.5025, 0.0015], ["Si", 0.6646, 0.829, 0.0009], ["Si", 0.4966, 0.9984, 0.9992], ["Si", 0.6627, 0.3298, 0.9991], ["Si", 0.8305, 0.672, 0.9994], ["Si", 0.8299, 0.1652, 0.0003], ["C", 0.1676, 0.6675, 0.0132], ["C", 0.3324, 0.002, 0.0135], ["C", 0.1656, 0.1675, 0.0128], ["C", 0.3365, 0.4993, 0.015], ["C", 0.4968, 0.831, 0.0131], ["C", 0.5002, 0.3335, 0.0142], ["C", 0.6673, 0.6673, 0.0164], ["C", 0.8303, 0.9989, 0.0142], ["C", 0.6637, 0.1655, 0.0143], ["C", 0.8315, 0.5012, 0.0125], ["C", 0.9994, 0.8342, 0.0133], ["C", 0.999, 0.3326, 0.0149], ["Si", 0.1674, 0.6675, 0.0572], ["Si", 0.3331, 0.0011, 0.0561], ["Si", 0.1669, 0.1665, 0.056], ["Si", 0.3348, 0.4999, 0.0571], ["Si", 0.4995, 0.8328, 0.0564], ["Si", 0.4994, 0.3324, 0.0566], ["Si", 0.667, 0.6672, 0.0577], ["Si", 0.8324, 0.9993, 0.0566], ["Si", 0.665, 0.1657, 0.0566], ["Si", 0.8323, 0.5002, 0.0571], ["Si", 0.9998, 0.834, 0.0561], ["Si", 0.9997, 0.3325, 0.0578], ["C", 0.1667, 0.5, 0.071], ["C", 0.3333, 0.8333, 0.071], ["C", 0.1667, 1.0, 0.071], ["C", 0.3333, 0.3333, 0.071], ["C", 0.5, 0.6667, 0.071], ["C", 0.5, 0.1667, 0.071], ["C", 0.6667, 0.5, 0.071], ["C", 0.8333, 0.8333, 0.071], ["C", 0.6667, 1.0, 0.071], ["C", 0.8333, 0.3333, 0.071], ["C", 0.0, 0.6667, 0.071], ["C", 0.0, 0.1667, 0.071], ["Si", 0.1667, 0.5, 0.1138], ["Si", 0.3333, 0.8333, 0.1138], ["Si", 0.1667, 1.0, 0.1138], ["Si", 0.3333, 0.3333, 0.1138], ["Si", 0.5, 0.6667, 0.1138], ["Si", 0.5, 0.1667, 0.1138], ["Si", 0.6667, 0.5, 0.1138], ["Si", 0.8333, 0.8333, 0.1138], ["Si", 0.6667, 1.0, 0.1138], ["Si", 0.8333, 0.3333, 0.1138], ["Si", 0.0, 0.6667, 0.1138], ["Si", 0.0, 0.1667, 0.1138], ["C", 0.1667, 0.6667, 0.1281], ["C", 0.3333, 0.0, 0.1281], ["C", 0.1667, 0.1667, 0.1281], ["C", 0.3333, 0.5, 0.1281], ["C", 0.5, 0.8333, 0.1281], ["C", 0.5, 0.3333, 0.1281], ["C", 0.6667, 0.6667, 0.1281], ["C", 0.8333, 0.0, 0.1281], ["C", 0.6667, 0.1667, 0.1281], ["C", 0.8333, 0.5, 0.1281], ["C", 0.0, 0.8333, 0.1281], ["C", 0.0, 0.3333, 0.1281], ["Si", 0.1667, 0.6667, 0.1707], ["Si", 0.3333, 0.0, 0.1707], ["Si", 0.1667, 0.1667, 0.1707], ["Si", 0.3333, 0.5, 0.1707], ["Si", 0.5, 0.8333, 0.1707], ["Si", 0.5, 0.3333, 0.1707], ["Si", 0.6667, 0.6667, 0.1707], ["Si", 0.8333, 0.0, 0.1707], ["Si", 0.6667, 0.1667, 0.1707], ["Si", 0.8333, 0.5, 0.1707], ["Si", 0.0, 0.8333, 0.1707], ["Si", 0.0, 0.3333, 0.1707], ["C", 1.0, 0.5, 0.1848], ["C", 0.1667, 0.8333, 0.1848], ["C", 0.0, 0.0, 0.1848], ["C", 0.1667, 0.3333, 0.1848], ["C", 0.3333, 0.6667, 0.1848], ["C", 0.3333, 0.1667, 0.1848], ["C", 0.5, 0.5, 0.1848], ["C", 0.6667, 0.8333, 0.1848], ["C", 0.5, 1.0, 0.1848], ["C", 0.6667, 0.3333, 0.1848], ["C", 0.8333, 0.6667, 0.1848], ["C", 0.8333, 0.1667, 0.1848], ["Si", 1.0, 0.5, 0.2276], ["Si", 0.1667, 0.8333, 0.2276], ["Si", 0.0, 0.0, 0.2276], ["Si", 0.1667, 0.3333, 0.2276], ["Si", 0.3333, 0.6667, 0.2276], ["Si", 0.3333, 0.1667, 0.2276], ["Si", 0.5, 0.5, 0.2276], ["Si", 0.6667, 0.8333, 0.2276], ["Si", 0.5, 1.0, 0.2276], ["Si", 0.6667, 0.3333, 0.2276], ["Si", 0.8333, 0.6667, 0.2276], ["Si", 0.8333, 0.1667, 0.2276], ["C", 0.1667, 0.6667, 0.2419], ["C", 0.3333, 0.0, 0.2419], ["C", 0.1667, 0.1667, 0.2419], ["C", 0.3333, 0.5, 0.2419], ["C", 0.5, 0.8333, 0.2419], ["C", 0.5, 0.3333, 0.2419], ["C", 0.6667, 0.6667, 0.2419], ["C", 0.8333, 0.0, 0.2419], ["C", 0.6667, 0.1667, 0.2419], ["C", 0.8333, 0.5, 0.2419], ["C", 0.0, 0.8333, 0.2419], ["C", 0.0, 0.3333, 0.2419], ["H", 0.1667, 0.6667, 0.2661], ["H", 0.3333, 0.0, 0.2661], ["H", 0.1667, 0.1667, 0.2661], ["H", 0.3333, 0.5, 0.2661], ["H", 0.5, 0.8333, 0.2661], ["H", 0.5, 0.3333, 0.2661], ["H", 0.6667, 0.6667, 0.2661], ["H", 0.8333, 0.0, 0.2661], ["H", 0.6667, 0.1667, 0.2661], ["H", 0.8333, 0.5, 0.2661], ["H", 0.0, 0.8333, 0.2661], ["H", 0.0, 0.3333, 0.2661], ["Sc", 0.4619, 0.6474, 0.6841], ["N", 0.0998, 0.036, 0.8058], ["O", 0.796, 0.2512, 0.8992], ["O", 0.2052, 0.0457, 0.7566], ["Sc", 0.1745, 0.673, 0.6859], ["O", 0.8473, 0.996, 0.7122], ["O", 0.5642, 0.8209, 0.7134], ["O", 0.8304, 0.176, 0.9644], ["O", 0.3245, 0.7939, 0.9084], ["O", 0.9749, 0.9373, 0.8986], ["Sc", 0.3198, 0.9539, 0.9314], ["B", 0.963, 0.029, 0.7279], ["N", 0.5125, 0.9358, 0.8089], ["N", 0.3189, 0.4853, 0.9203], ["Sc", 0.3982, 0.6859, 0.8225], ["O", 0.4768, 0.0063, 0.7559], ["B", 0.2131, 0.1086, 0.7296], ["O", 0.1348, 0.3203, 0.6556], ["B", 0.0002, 0.3259, 0.6674], ["O", 0.4972, 0.9982, 0.9621], ["O", 0.5161, 0.0009, 0.6567], ["O", 0.1348, 0.1626, 0.8787], ["O", 0.4391, 0.3571, 0.8797], ["B", 0.2403, 0.1146, 0.8159], ["O", 0.7667, 0.1868, 0.7197], ["B", 0.6637, 0.6609, 0.9519], ["O", 0.6701, 0.3559, 0.6562], ["O", 0.991, 0.9626, 0.6569], ["N", 0.3663, 0.2004, 0.8273], ["O", 0.6581, 0.3253, 0.9622], ["B", 0.9107, 0.2829, 0.7222], ["O", 0.1036, 0.1315, 0.7186], ["B", 0.5295, 0.042, 0.7862], ["O", 0.9699, 0.8227, 0.7016], ["Sc", 0.4256, 0.1579, 0.8709], ["Sc", 0.8708, 0.6348, 0.7264], ["O", 0.1732, 0.3669, 0.9646], ["O", 0.3081, 0.7462, 0.7608], ["O", 0.6982, 0.4646, 0.8059], ["B", 0.6975, 0.3261, 0.8143], ["O", 0.5644, 0.1946, 0.6974], ["O", 0.4589, 0.4816, 0.6559], ["O", 0.8423, 0.3393, 0.8201], ["B", 0.1119, 0.4331, 0.8421], ["O", 0.9869, 0.6252, 0.8745], ["O", 0.333, 0.6736, 0.6546], ["Sc", 0.185, 0.6726, 0.8729], ["O", 0.5027, 0.1655, 0.9142], ["O", 0.0858, 0.435, 0.8724], ["O", 0.8635, 0.1948, 0.6561], ["B", 0.3679, 0.8683, 0.744], ["O", 0.1745, 0.8396, 0.9623], ["B", 0.9427, 0.8306, 0.6723], ["O", 0.7236, 0.0115, 0.9131], ["O", 0.6165, 0.7003, 0.8233], ["Sc", 0.5054, 0.3415, 0.9319], ["O", 0.9827, 0.9991, 0.9624], ["Sc", 0.9833, 0.0758, 0.8438], ["Sc", 0.4519, 0.7006, 0.9104], ["B", 0.5829, 0.5125, 0.7136], ["O", 0.0154, 0.469, 0.6562], ["O", 0.7929, 0.4597, 0.7588], ["O", 0.331, 0.1695, 0.6552], ["O", 0.6921, 0.6219, 0.8655], ["Sc", 0.5216, 0.4304, 0.8362], ["O", 0.2747, 0.5804, 0.7075], ["B", 0.776, 0.5402, 0.7806], ["O", 0.3285, 0.1607, 0.7118], ["O", 0.5381, 0.5213, 0.9641], ["O", 0.9592, 0.9817, 0.7585], ["O", 0.3244, 0.6301, 0.9627], ["B", 0.6247, 0.767, 0.7335], ["O", 0.4367, 0.4566, 0.7115], ["B", 0.7222, 0.7317, 0.8447], ["Sc", 0.7899, 0.8499, 0.7924], ["Sc", 0.6976, 0.0058, 0.6878], ["O", 0.6403, 0.3115, 0.8461], ["O", 0.8612, 0.6985, 0.6566], ["O", 0.191, 0.8413, 0.6569], ["Sc", 0.3686, 0.0266, 0.6826], ["O", 0.6525, 0.8324, 0.6575], ["B", 0.114, 0.0353, 0.8926], ["O", 0.1863, 0.394, 0.7768], ["B", 0.4366, 0.9334, 0.8367], ["O", 0.3496, 0.1864, 0.9611], ["O", 0.85, 0.8522, 0.8395], ["B", 0.7854, 0.1208, 0.8921], ["N", 0.62, 0.1975, 0.791], ["O", 0.8313, 0.6841, 0.775], ["O", 0.8006, 0.6751, 0.9631], ["B", 0.6321, 0.332, 0.6861], ["N", 0.1141, 0.3101, 0.8283], ["Sc", 0.8314, 0.4353, 0.875], ["O", 0.7049, 0.4819, 0.9053], ["O", 0.042, 0.6081, 0.7212], ["B", 0.0887, 0.0198, 0.7744], ["B", 0.6928, 0.6, 0.8976], ["O", 0.6399, 0.7976, 0.7626], ["O", 0.6572, 0.7956, 0.9641], ["B", 0.2305, 0.3886, 0.8053], ["Sc", 0.261, 0.3877, 0.881], ["O", 0.845, 0.0722, 0.8056], ["Sc", 0.6432, 0.254, 0.7428], ["N", 0.6619, 0.6841, 0.9183], ["N", 0.6688, 0.4479, 0.7076], ["O", 0.8244, 0.0985, 0.8642], ["Sc", 0.8371, 0.912, 0.9303], ["O", 0.9626, 0.3427, 0.7497], ["O", 0.5154, 0.0313, 0.8588], ["O", 0.0078, 0.3269, 0.699], ["O", 0.3714, 0.4706, 0.8144], ["O", 0.2315, 0.0157, 0.8952], ["Sc", 0.6732, 0.1624, 0.9384], ["Sc", 0.2953, 0.3006, 0.6834], ["Sc", 0.6974, 0.1106, 0.8305], ["O", 0.1692, 0.56, 0.8261], ["O", 0.3045, 0.8199, 0.8408], ["O", 0.3249, 0.8723, 0.7143], ["Sc", 0.1706, 0.5446, 0.7454], ["B", 0.2695, 0.49, 0.949], ["O", 0.3903, 0.6332, 0.8673], ["Sc", 0.9618, 0.2807, 0.7924], ["O", 0.6608, 0.6634, 0.7208]]}, "definitions": "The barrier for holes is the channel's valence edge less the insulator's, and that for electrons is the insulator's conduction edge less the channel's. By our own rule, the glass's valence edge passes over one filled level for every 20 anions, which in oxides usually puts it 0.2 to 0.7 eV under the highest, and with nitrogen can put it further. Its conduction edge passes over up to as many empty levels that are spread over fewer than ten atoms.", "run_times": ["r²SCAN and HSE06 on the channel's crystal (8 atoms): 8 s on 16 vCPUs (Intel Xeon).", "melt, quench and vibrations of the glass with PET-MAD, 6 runs (121 atoms): 3,296 to 3,415 s each on 4 vCPUs (AMD EPYC).", "r²SCAN relaxation of the glass in the DFT code, 6 runs (121 atoms): 228 to 532 s each on 16 vCPUs (AMD EPYC).", "levels of the glass in the DFT code, once with HSE06 and twice with dielectric-dependent PBE0, 6 runs (121 atoms): 295 to 1,188 s each on 16 vCPUs (AMD EPYC, Intel Xeon).", "melt and quench of the insulator on the channel with PET-MAD, 10 runs (291 atoms): 1,593 to 5,458 s each on 16 vCPUs (AMD EPYC).", "r²SCAN relaxation of the stack in the DFT code, 10 runs (387 atoms): 239 to 724 s each on 16 vCPUs (AMD EPYC, Intel Xeon)."]}